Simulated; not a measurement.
{"formula": "ZnP", "space_group": "Pbca", "property": "dielectric response", "method": {"name": "r²SCAN perturbation theory, at 0 K", "program": "dft", "known_error": "In our tests against measurements, in r²SCAN, electronic permittivities of main-group and closed-shell compounds were typically 4% too high (65 crystals), and static ones under 20 were 4% off (85, mostly measured at room temperature)."}, "notes": ["In our tests on crystals that have gaps under 1.5 eV and no Pb or Bi, the electronic permittivity was up to 40% off.", "The indices and the reflectance, at normal incidence, hold well below the gap and above the vibrations, and the polarisability is by Clausius and Mossotti's relation. A single permittivity is a mean over directions, and the single index and the reflectance follow from the mean electronic permittivity. The principal indices are listed lowest first, and the birefringence is their spread.", "Tensors have x along a and y in the plane of a and b, and a Born tensor is that of the atom at its site's listed position, with a row for each direction of the field.", "The listed frequencies are harmonic, at Γ and transverse, with each degenerate set given once. Stability away from Γ wasn't calculated."], "caution": "Some of these results are doubtful; see the notes after them.", "structure": {"cell": {"a": 5.404, "b": 6.97, "c": 7.292}, "sites": [["Zn", "8c", 0.0305, 0.1186, 0.1359], ["P", "8c", 0.1309, 0.5675, 0.9052]], "relaxed_in": "r²SCAN", "starting_structure": "a calculated one, made by putting other elements into a structure from the Materials Project or the Crystallography Open Database and relaxing it with the learned potential PET-OMat"}, "values": {"static_permittivity": 18.9, "electronic_permittivity": 13.3, "ionic_permittivity": 5.59, "refractive_index": 3.65, "principal_refractive_indices": [3.51, 3.586, 3.848], "birefringence": 0.338, "reflectance_below_the_gap": 0.325, "electronic_polarisability_Å3_per_formula_unit": 6.59, "static_permittivity_tensor": [[20.8, 0, 0], [0, 16.8, 0], [0, 0, 19.2]], "electronic_permittivity_tensor": [[14.8, 0, 0], [0, 12.3, 0], [0, 0, 12.9]], "born_charges_e": [{"site": "Zn", "mean": 1.92, "tensor": [[2.03, -0.1, -0.15], [-0.02, 1.84, -0.13], [-0.08, -0.33, 1.9]]}, {"site": "P", "mean": -1.92, "tensor": [[-2.03, 0.3, -0.56], [0.36, -1.84, -0.3], [-0.48, -0.62, -1.9]]}], "infrared_active_frequencies_cm-1": [77, 95, 95, 115, 118, 140, 203, 204, 214, 247, 267, 284, 300, 301, 314], "permittivity_that_each_adds": [0.55, 0.1, 0.02, 0.04, 0.46, 0.06, 1.5, 0.07, 0.97, 0.39, 0.09, 0.19, 0.19, 0.74, 0.22], "other_optical_frequencies_cm-1": [74, 85, 88, 94, 102, 117, 117, 118, 134, 134, 141, 144, 175, 177, 189, 201, 269, 291, 293, 296, 303, 327, 333, 347, 351, 359, 459, 462, 462, 463], "highest_polar_longitudinal_frequency_cm-1": 329}, "ground_state": {"method": "r²SCAN", "program": "dft", "energy_above_hull_meV_per_atom": 43, "magnetic_order": "none"}, "notes_on_the_results": {"notes": ["The k-mesh may be coarse for the vibrations. It wasn't refined further, since a small error in their forces would change the static permittivity by under 4%.", "The least direct gap is only 1.41 eV in r²SCAN, whose gaps are usually too narrow, so the electronic permittivity and the figures that grow with it may be too large. In our tests r²SCAN's ε∞ was 7% above measurement in GaAs, but 29% in Cu₂O, whose band edge has d states.", "Of the 5.59 that the ions add to the mean permittivity, 1.50 comes from the vibration at 203 cm⁻¹ (kinetic energy 59% P and 41% Zn), 0.97 from that at 214 cm⁻¹ (55% P and 45% Zn) and 0.74 from that at 301 cm⁻¹ (69% P and 31% Zn). The lowest vibration that adds 0.1 or more is at 77 cm⁻¹ (89% Zn and 11% P), and adds 0.55. The polar vibrations' mean frequency, weighted by what each adds and taken over inverse squares, is 157 cm⁻¹.", "The lowest optical vibration's kinetic energy is 87% Zn and 13% P, and the highest one's 100% P.", "The structure's symmetry forbids piezoelectricity.", "The remaining notes are on the crystal's structure and ground state.", "At its size, the gap in r²SCAN is typically 20 to 40% too narrow, by our tests, and can be under half the real one."]}, "run_times": {"this_property": ["r²SCAN DFPT Γ-point phonons, permittivity and Born charges with their ground state (16 atoms, 72 k-points, further k-points of its own for the field's response): 2.5 min on 16 vCPUs (Intel Xeon)."]}}